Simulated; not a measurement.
{"formula": "Eu", "space_group": "P6_3/mmc", "property": "magnetic ground state among collinear orders", "method": {"name": "r²SCAN", "program": "dft", "known_error": "On compounds whose moments are Eu's in our tests, it told rightly whether a magnet has a net moment or is an antiferromagnet in 40 of 65, gave a net moment to 25 of the 51 antiferromagnets, and gave moments to all 6 that have no magnetic order. Its competing phases and elements may have used any of our builds. Put on one zero, their energies agreed within 0.13 meV per atom in nine of ten, but about one magnetic run in fifty ended in another state."}, "notes": ["The moments are spins alone, and a site's is that within a sphere whose radius is about 0.4 of its atom's shortest bond.", "r²SCAN puts Eu's filled 4f levels too high, which narrows the gap of a compound of divalent Eu or closes it, and its volume can be 5% too small.", "r²SCAN can choose the wrong magnetic order in a metal."], "caution": "Some of these results are doubtful; see the notes after them.", "structure": {"cell": {"a": 3.942, "c": 6.344}, "sites": [["Eu", "2c", "1/3", "2/3", 0.25]], "relaxed_in": "r²SCAN", "starting_structure": "a calculated one from the Materials Project"}, "values": {"magnetic_order": "antiferromagnetic", "kind_of_order_is_decided_in_this_method": true, "net_moment_μB_per_formula_unit": 0.0, "site_moments_μB": {"Eu": [7.36, -7.36]}, "list_of_orders": [{"order": "parallel spins", "energy_meV_per_magnetic_atom": 0}, {"order": "the ground state's order (spins opposed in half of the Eu–Eu pairs at 3.89 Å and none at 3.98 Å)", "energy_meV_per_magnetic_atom": 6.7}, {"order": "spins opposed in 1/3 of the Eu–Eu pairs at 3.89 Å and 2/3 at 3.98 Å", "energy_meV_per_magnetic_atom": 60}, {"order": "spins opposed in all of the Eu–Eu pairs at 3.89 Å and none at 3.98 Å", "energy_meV_per_magnetic_atom": 88}]}, "ground_state": {"method": "r²SCAN", "program": "dft", "energy_above_hull_meV_per_atom": 7}, "notes_on_the_results": {"notes": ["By their coarse meshes of k-points, the list's energies can be several meV off.", "Spins are opposed in half of the Eu–Eu pairs at 3.90 Å and in none at 3.94 Å. The spins form (001) layers 3.2 Å apart, two up and two down.", "This is the lowest state found from six collinear starts. The list's distances and energies, per Eu, are from rougher runs with fewer k-points, on the structure relaxed from parallel spins. With the two compared states relaxed and with the full k-points, this state lies 7.0 meV per Eu below parallel spins. The list leaves out further states, from +106 up.", "In its magnetic order, a distortion shifts atoms by up to 0.08 Å, which is averaged out in the structure that is given.", "r²SCAN puts another form of this element lower, and its energy above the hull is measured from that."]}}